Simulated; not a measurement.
{"material": "amorphous SiO₂/largely crystalline HfO₂ with an oxide layer of 75% Y and 25% Li", "family": "dipole layers between amorphous silica and largely crystalline hafnia", "design": {"dopant": "Li", "codopant": "Y", "share": 75}, "added_cations_1e14_per_cm2": {"Li": 1.81, "Y": 5.44}, "method": "Learned potentials made this structure. NEP89 quenched the two films, and PET-MAD relaxed them, and then, with every mass set to 25 u, melted the middle of the stack at 5000 K, held it at 3200 K for 4.5 ps, cooled it to 1400 K in 9 ps and then to 100 K, and relaxed it. r²SCAN in our DFT code at 500 eV (PAW, Γ point, dipole correction) then relaxed it for up to 12 steps, towards 0.12 eV/Å. Atoms tagged 0 stayed where the potentials put them, and those tagged 2 moved as one body. The undoped stacks' and crystalline oxides' values were calculated beforehand in our DFT code, with the same PAW files. A threshold shift is the vacuum step of a blank, which is the same stack with a layer of HfO₂, less this stack's.", "check_against_measurements": {"summary": "This method missed its check against measured shifts twice. At first, against the stack with no layer, only three of La, Al, Y, Mg and Sc had the right sign, where four were asked. The blank was brought in after that, and Ti, Ta, Sr and three lanthanides were tried, the last with Y standing in for them in the melt. Differences between layers were then 0.32 V off (root mean square), where 0.25 was allowed and predicting no change gives 0.44. Against the blank, ten of the 11 shifts were too negative, and two of the three measured as positive weren't reproduced. The most negative shift was about twice the largest reported for it, and for the four new elements with negative measured shifts, differences were no better than predicting none. So the check supports a large change's direction, and not its size. Most measured doses are unknown, and two values are inferred from abstracts. The other elements, and the gap, thickness and energy, are unchecked.", "properties": {"threshold shift": {"bar": "missed, with differences between layers 0.32 V off, where 0.25 was allowed and predicting no change gives 0.44, and two of three measured positive shifts not reproduced", "least_change_taken_as_resolved": "0.75 V"}}}, "limits": "There is no silicon channel, gate metal or fixed charge, and the layer was put at the interface by hand. The potentials have no explicit long-range electrostatics. PET-MAD's energies favour large dipoles more than r²SCAN's do, so it probably exaggerates differences between layers. The slab's free faces can set its gap. The melt's height is fixed by an assumed volume for each oxide, which the added thickness mostly repeats.", "zero_of_the_shifts": "The blank only adds HfO₂ to HfO₂, which should shift nothing, yet its vacuum step lies 0.26 ± 0.05 V from that of the stack with no layer, for an unknown cause. So the zero of these shifts is unsure by about that much, and those from the blank were mostly more negative than the measured ones.", "cells": 128, "threshold_shift_V": {"mean": -0.529, "standard_error": 0.073}, "added_thickness_angstrom": {"mean": 2.146, "standard_error": 0.023}, "slab_gap_r2SCAN_plus_HSE06_opening_eV": {"mean": 4.928, "standard_error": 0.046}, "energy_per_cation_from_crystalline_oxide_eV": {"mean": -0.243, "standard_error": 0.03}, "single_cells_shifts_V": [-1.08, -2.47, -0.42, -0.62, -0.23, 1.16, 0.79, 0.1, 0.14, -0.39, -2.65, -1.05, -0.85, -0.54, -0.03, -0.71, -3.05, -0.68, 0.78, 0.82, -0.25, 0.95, -1.26, -0.92, 0.52, -0.33, -1.5, -1.42, 0.01, -0.56, -0.18, 1.22, -0.35, 0.5, 0.88, -2.58, -0.65, -0.08, -0.18, -0.56, -0.04, 0.33, -0.88, -0.95, -0.45, -0.3, 0.21, 0.64, -0.59, -1.26, -1.26, -0.2, -1.36, -1.22, 0.45, -0.59, 0.03, -0.22, -0.1, -1.2, -0.54, -0.53, -0.16, -1.23, -1.83, -1.07, -1.74, -1.16, -0.23, -0.49, -1.12, -0.91, 0.71, -0.67, -1.4, -0.81, -0.97, -0.75, -1.31, -0.8, -0.33, -0.85, -0.39, -0.79, -1.11, -1.08, -1.24, -0.56, -0.3, -1.18, 0.94, 0.51, -0.22, -1.13, -1.23, 0.5, -0.69, 0.62, -0.56, -0.14, -1.98, -1.18, -1.3, -2.03, 0.42, 0.25, -0.08, 0.14, -0.92, -0.41, -0.61, -1.72, -0.19, -0.84, -1.91, -0.24, -0.48, -1.01, -0.55, -1.08, -1.04, -0.05, 0.68, -0.08, 0.1, 0.02, 1.79, -0.51], "report": "Means over 128 cells, each ± its standard error. Learned potentials melted, quenched and relaxed them, and r²SCAN relaxed their middles further.\nThreshold shift from the blank: −0.53 ± 0.07 V. Single cells scatter by 0.82 V, with quartiles of −1.08, −0.55 and −0.07 V.\nThat is a dipole of −0.19 ± 0.03 D for each added cation, counted positive where the hafnia's side is positive.\nFrom the stack with no layer, the shift would be −0.26 ± 0.08 V. The check against measurements didn't settle which zero is better.\nFormal ionic charges on the same atoms, with no electronic screening, would give −0.40 ± 0.27 V from the blank.\nIn 4 of the cells, HSE06 at fixed atoms moves the shift by −0.03 ± 0.03 V. That isn't included.\nNo measured shift was compared for Li.\nMeasured with Y alone, in other stacks: −0.14 V for 0.1 nm of its oxide, and −0.22 V for 0.7 nm (Zheng et al., IEEE Transactions on Electron Devices, 2022).\nLi: effective coordination number 3.0, with Li–O bonds of 1.96 Å. Of its oxygens, 66% also bind Si and 41% Hf. Its depths have a standard deviation of 3.0 Å.\nY: effective coordination number 5.2, with Y–O bonds of 2.26 Å. Of its oxygens, 49% also bind Si and 59% Hf. Its depths have a standard deviation of 1.8 Å.\nAgainst the stack with no layer, Si–O–Si bridges change by −2.7 ± 0.2 a cell, and oxygens on just one Si by +5.4 ± 0.3. Against the blank, whose HfO₂ itself opens about two bridges, they change by −0.6 ± 0.2 and +1.3 ± 0.3.\nThickness added to the stack with no layer: +2.15 ± 0.02 Å. The melt was held 2.27 Å taller, by an assumed 31.3 Å³ for each added cation with its oxygen, so this thickness mostly repeats an input.\nGap of the whole slab: 4.93 ± 0.05 eV, against 5.09 in the blank. It is r²SCAN's mean of 3.94 eV, plus the 0.99 eV that HSE06 adds in 4 of the cells.\nIn r²SCAN the highest filled state lies 94% on O, with 29% in the two unmelted outer layers. In r²SCAN the lowest empty state lies 47% on O, 43% on Hf, 5% on Si, with 65% in the two unmelted outer layers. A state's shares are as our DFT code divides it among the atoms, and another division would give other shares.\nEnergy to take in a cation from Li₂O (space group 225, relaxed in r²SCAN in VASP) and Y₂O₃ (space group 206, relaxed in r²SCAN in VASP): −0.24 ± 0.03 eV. It includes what the fast quench leaves in the glass.\nr²SCAN's root mean square force on the melted atoms was 0.18 eV/Å before it relaxed them. The largest force left in a cell has a median of 0.10 eV/Å, and is at most 1.31.", "run_times": ["melt and quench of 2 cells with the learned potential PET-MAD, 64 runs (162 atoms): 1,920 to 5,790 s each on 4 vCPUs (AMD EPYC, Intel Xeon).", "r²SCAN relaxation in our DFT code, 128 runs (162 atoms): 92 to 1,271 s each on 16 vCPUs (AMD EPYC, Intel Xeon).", "HSE06 single point in our DFT code, 4 runs (162 atoms): 438 to 804 s each on 16 vCPUs (AMD EPYC, Intel Xeon)."]}